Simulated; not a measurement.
{"material": "amorphous SiO₂/largely crystalline HfO₂ with an oxide layer of 75% Ta and 25% Sr", "family": "dipole layers between amorphous silica and largely crystalline hafnia", "design": {"dopant": "Ta", "codopant": "Sr", "share": 25}, "added_cations_1e14_per_cm2": {"Sr": 1.81, "Ta": 5.44}, "method": "Learned potentials made this structure. NEP89 quenched the two films, and PET-MAD relaxed them, and then, with every mass set to 25 u, melted the middle of the stack at 5000 K, held it at 3200 K for 4.5 ps, cooled it to 1400 K in 9 ps and then to 100 K, and relaxed it. r²SCAN at 500 eV (PAW, Γ point, dipole correction) then relaxed it for up to 12 steps, towards 0.12 eV/Å. Atoms tagged 0 stayed where the potentials put them, and those tagged 2 moved as one body. The undoped stacks' and crystalline oxides' values were calculated beforehand in the DFT code, with the same PAW files. A threshold shift is the vacuum step of a blank, which is the same stack with a layer of HfO₂, less this stack's.", "check_against_measurements": "This method missed its check: for six elements, differences between mean shifts were 0.32 V off, where 0.25 was allowed and predicting no change gives 0.44. That supports a large change's direction, and not its size. The other quantities are unchecked. Measured with Sr alone, in other stacks: the most negative of five caps of unknown dose (Kirsch et al., Applied Physics Letters, 2008), whose shifts were 0.25 to 0.6 V in size (Sivasubramani et al., VLSI Symposium 2007).", "limits": "There is no silicon channel, gate metal or fixed charge, and the layer was put at the interface by hand. The potentials have no explicit long-range electrostatics. PET-MAD's energies favour large dipoles more than r²SCAN's do, so it probably exaggerates differences between layers. The slab's free faces can set its gap. The melt's height is fixed by an assumed volume for each oxide, which the added thickness mostly repeats.", "note": "This is one small glass. Its step scatters from glass to glass by 0.6 to 1.2 V, depending on the layer, so only the mean of many is a prediction. A state's shares are as the DFT code divides it among the atoms, and another division would give other shares.", "zero_of_the_shifts": "The blank only adds HfO₂ to HfO₂, which should shift nothing, yet its vacuum step lies 0.26 ± 0.05 V from that of the stack with no layer, for an unknown cause. So the zero of these shifts is unsure by about that much, and those from the blank were mostly more negative than the measured ones.", "threshold_shift_of_all_cells_V": {"mean": -0.465, "standard_error": 0.065, "cells": 127, "mean_from_the_stack_with_no_layer": -0.205}, "r2SCAN": {"vacuum_step_hafnia_less_silica_eV": -0.691, "slab_gap_eV": 3.81, "highest_filled_state_shares": {"Si": 0.01, "O": 0.95, "Hf": 0.03, "Ta": 0.0, "Sr": 0.0}, "lowest_empty_state_shares": {"Si": 0.0, "O": 0.33, "Hf": 0.1, "Ta": 0.56, "Sr": 0.0}, "threshold_shift_V": -0.837, "largest_force_left_eV_per_angstrom": 0.106, "dopants": {"Sr": {"effective_coordination_number": 4.6, "oxygen_bond_angstrom": 2.52, "share_of_its_oxygens_on_Si": 0.22, "share_of_its_oxygens_on_Hf": 0.22}, "Ta": {"effective_coordination_number": 4.81, "oxygen_bond_angstrom": 1.937, "share_of_its_oxygens_on_Si": 0.04, "share_of_its_oxygens_on_Hf": 0.73}}, "Si_O_Si_bridges": 47, "oxygens_on_one_Si": 2, "O_O_bonds": 0}, "structure_from_the_learned_potentials": {"cell_angstrom": [10.5, 10.5, 30.0], "elements": "Si O O O O O O O O O Si O Si O O Si Si Si O O O O Si O O O O O Si O O Si O O O Si Si O O O O O O O O Si O Si O O Si Si Si O Si Si Si Si O O Si O O Si O O O Si O O Si O O O Hf Hf Hf O O Hf Hf O O O O Hf O O O Hf O O Hf O O O Hf O O Hf Hf Hf O Hf O O O O Hf O Hf O O O Hf Hf O O O O Hf O Hf O Hf O O O O Hf O O O O O O O Hf O O O O Hf Hf Ta Sr Ta O O Ta O O Ta O O O O O O O Sr O O Ta O O O O Ta", "tags": "1011111110001011000010010010010011111100010010001011111110001100110001112112111111112222111212121212212112212222211121222121221212221121112112221111111111111111111111111", "positions_angstrom": [[6.733, 4.29, 11.832], [1.604, 3.578, 8.795], [8.971, 1.742, 9.632], [10.177, 3.689, 10.75], [5.857, 4.661, 10.495], [8.166, 9.771, 10.084], [7.203, 0.149, 12.504], [2.152, 2.805, 11.16], [5.613, 9.422, 10.677], [5.848, 6.997, 9.158], [1.526, 3.075, 7.262], [8.261, 9.441, 5.531], [9.149, 2.465, 11.039], [1.726, 1.472, 7.197], [9.817, 6.894, 12.209], [0.543, 7.888, 11.82], [8.939, 3.014, 6.177], [4.393, 4.19, 7.204], [9.164, 0.213, 7.654], [5.529, 4.785, 6.146], [3.989, 0.981, 10.72], [5.599, 0.946, 6.36], [9.341, 0.075, 6.037], [0.139, 9.338, 12.502], [7.541, 5.536, 7.715], [2.897, 3.779, 6.599], [3.877, 2.384, 13.043], [0.413, 10.182, 5.775], [8.28, 0.438, 8.975], [1.896, 7.237, 12.442], [4.138, 5.215, 8.437], [7.196, 8.347, 6.163], [1.638, 5.314, 10.769], [7.502, 8.138, 11.982], [0.828, 0.133, 10.278], [0.561, 0.314, 11.881], [1.51, 9.318, 9.607], [5.766, 4.1, 13.109], [1.435, 9.415, 8.015], [3.192, 10.084, 6.126], [8.231, 4.339, 5.474], [9.904, 1.423, 12.044], [5.116, 2.912, 7.9], [6.744, 0.899, 8.69], [8.382, 6.708, 9.922], [7.1, 5.345, 6.156], [7.702, 2.66, 7.201], [7.386, 6.855, 8.659], [3.011, 9.142, 10.172], [7.171, 6.848, 5.476], [1.235, 3.822, 10.336], [4.933, 5.791, 9.735], [3.06, 1.677, 11.855], [7.741, 3.045, 11.595], [4.337, 10.066, 9.972], [8.316, 6.835, 11.536], [7.086, 9.608, 11.347], [1.708, 10.411, 6.758], [7.702, 8.119, 7.693], [9.097, 1.572, 5.386], [4.223, 3.877, 13.571], [3.251, 4.985, 12.874], [4.488, 10.1, 8.356], [6.295, 1.896, 7.498], [0.675, 8.063, 10.217], [0.014, 2.054, 17.442], [5.653, 8.899, 6.181], [4.717, 10.113, 6.746], [10.487, 3.394, 6.688], [1.994, 0.659, 12.547], [2.717, 5.997, 11.752], [3.956, 6.455, 10.829], [4.7, 5.972, 24.614], [6.929, 5.898, 17.216], [5.074, 6.134, 18.881], [6.138, 9.475, 23.088], [10.171, 2.338, 19.48], [1.218, 6.09, 20.918], [0.529, 4.193, 19.354], [7.557, 0.654, 20.494], [2.394, 7.841, 20.522], [3.604, 0.942, 18.388], [6.296, 2.426, 20.81], [6.455, 6.023, 20.954], [2.258, 5.974, 24.563], [0.888, 2.474, 23.082], [9.95, 9.474, 24.614], [5.024, 0.725, 22.796], [3.71, 5.749, 20.307], [5.061, 2.472, 18.939], [8.934, 9.374, 20.5], [10.272, 7.724, 22.8], [4.895, 9.532, 18.459], [5.025, 7.723, 22.801], [6.224, 7.839, 18.989], [10.274, 4.225, 22.798], [9.86, 9.521, 18.648], [2.258, 2.475, 24.556], [8.878, 3.685, 15.713], [8.804, 4.223, 24.191], [6.141, 2.474, 23.093], [7.574, 4.203, 20.521], [9.95, 5.974, 24.614], [7.664, 7.753, 20.507], [6.479, 9.439, 21.024], [5.024, 4.223, 22.8], [2.299, 0.722, 22.6], [8.504, 3.62, 18.675], [0.889, 5.975, 23.088], [2.258, 9.478, 24.561], [3.552, 4.222, 24.188], [7.509, 2.477, 24.57], [7.552, 4.22, 22.607], [8.959, 5.786, 20.316], [2.346, 4.27, 20.386], [2.255, 7.702, 17.226], [7.551, 0.729, 22.607], [1.133, 2.361, 20.953], [7.551, 7.724, 22.606], [4.699, 9.473, 24.612], [3.552, 0.722, 24.186], [9.706, 5.694, 17.304], [6.138, 5.973, 23.09], [6.266, 2.887, 17.072], [3.553, 7.722, 24.19], [7.508, 9.477, 24.561], [6.076, 0.636, 18.969], [2.302, 4.226, 22.602], [1.303, 9.472, 21.038], [8.803, 7.723, 24.19], [9.952, 2.473, 24.611], [10.272, 0.723, 22.796], [4.153, 6.156, 17.041], [1.957, 1.516, 15.805], [4.699, 2.471, 24.615], [3.412, 9.489, 16.91], [3.616, 7.798, 18.815], [2.543, 0.701, 20.524], [7.509, 5.975, 24.563], [1.114, 0.528, 19.004], [0.87, 7.869, 18.988], [2.301, 7.724, 22.606], [0.889, 9.474, 23.086], [8.804, 0.724, 24.191], [7.578, 7.892, 16.989], [8.412, 9.95, 14.385], [10.39, 6.04, 18.951], [3.998, 4.072, 15.153], [8.249, 7.548, 15.314], [2.09, 0.398, 17.22], [8.913, 0.798, 18.997], [8.822, 7.639, 18.67], [2.858, 4.813, 16.535], [0.913, 9.379, 16.959], [8.808, 2.505, 20.919], [9.964, 1.223, 14.671], [1.242, 4.106, 15.523], [2.011, 6.587, 15.65], [3.604, 2.567, 20.42], [3.767, 9.638, 20.336], [10.191, 6.011, 14.923], [1.772, 5.812, 18.058], [5.984, 4.322, 19.129], [0.078, 2.551, 15.706], [8.662, 9.497, 17.055], [7.686, 5.537, 12.225], [3.39, 3.727, 18.036], [6.047, 8.937, 16.769], [7.621, 4.111, 17.103]]}, "structure_after_r2SCAN": {"cell_angstrom": [10.5, 10.5, 30.0], "elements": "Si O O O O O O O O O Si O Si O O Si Si Si O O O O Si O O O O O Si O O Si O O O Si Si O O O O O O O O Si O Si O O Si Si Si O Si Si Si Si O O Si O O Si O O O Si O O Si O O O Hf Hf Hf O O Hf Hf O O O O Hf O O O Hf O O Hf O O O Hf O O Hf Hf Hf O Hf O O O O Hf O Hf O O O Hf Hf O O O O Hf O Hf O Hf O O O O Hf O O O O O O O Hf O O O O Hf Hf Ta Sr Ta O O Ta O O Ta O O O O O O O Sr O O Ta O O O O Ta", "tags": "1011111110001011000010010010010011111100010010001011111110001100110001112112111111112222111212121212212112212222211121222121221212221121112112221111111111111111111111111", "positions_angstrom": [[6.774, 4.275, 11.766], [1.604, 3.578, 8.795], [9.001, 1.733, 9.609], [10.19, 3.703, 10.745], [5.903, 4.64, 10.428], [8.171, 9.764, 10.072], [7.276, 0.135, 12.51], [2.142, 2.779, 11.156], [5.63, 9.428, 10.7], [5.848, 6.997, 9.158], [1.526, 3.075, 7.262], [8.261, 9.441, 5.531], [9.182, 2.456, 11.014], [1.726, 1.472, 7.197], [9.855, 6.853, 12.17], [0.578, 7.854, 11.807], [8.939, 3.014, 6.177], [4.393, 4.19, 7.204], [9.164, 0.213, 7.654], [5.529, 4.785, 6.146], [3.978, 0.97, 10.657], [5.599, 0.946, 6.36], [9.341, 0.075, 6.037], [0.166, 9.299, 12.476], [7.541, 5.536, 7.715], [2.897, 3.779, 6.599], [3.941, 2.333, 12.96], [0.413, 10.182, 5.775], [8.28, 0.438, 8.975], [1.924, 7.2, 12.456], [4.138, 5.215, 8.437], [7.196, 8.347, 6.163], [1.679, 5.294, 10.786], [7.536, 8.126, 11.974], [0.844, 0.104, 10.284], [0.578, 0.288, 11.893], [1.529, 9.297, 9.606], [5.81, 4.077, 13.029], [1.435, 9.415, 8.015], [3.192, 10.084, 6.126], [8.231, 4.339, 5.474], [9.948, 1.432, 12.019], [5.116, 2.912, 7.9], [6.744, 0.899, 8.69], [8.399, 6.716, 9.904], [7.1, 5.345, 6.156], [7.702, 2.66, 7.201], [7.386, 6.855, 8.659], [3.034, 9.106, 10.164], [7.171, 6.848, 5.476], [1.25, 3.815, 10.336], [4.951, 5.777, 9.727], [3.068, 1.645, 11.811], [7.771, 3.026, 11.55], [4.353, 10.04, 9.969], [8.346, 6.826, 11.521], [7.116, 9.603, 11.353], [1.708, 10.411, 6.758], [7.702, 8.119, 7.693], [9.097, 1.572, 5.386], [4.296, 3.804, 13.512], [3.279, 4.93, 12.896], [4.488, 10.1, 8.356], [6.295, 1.896, 7.498], [0.715, 8.023, 10.204], [0.288, 1.752, 17.335], [5.653, 8.899, 6.181], [4.717, 10.113, 6.746], [10.487, 3.394, 6.688], [2.026, 0.626, 12.531], [2.761, 5.96, 11.778], [4.0, 6.417, 10.859], [5.003, 5.693, 24.512], [7.183, 5.626, 17.112], [5.315, 5.857, 18.748], [6.442, 9.196, 22.986], [10.441, 2.069, 19.391], [1.499, 5.82, 20.811], [0.797, 3.919, 19.257], [7.836, 0.37, 20.392], [2.662, 7.565, 20.421], [3.878, 0.699, 18.256], [6.577, 2.158, 20.7], [6.734, 5.744, 20.848], [2.561, 5.695, 24.461], [1.191, 2.195, 22.98], [10.254, 9.195, 24.512], [5.327, 0.446, 22.694], [3.992, 5.472, 20.203], [5.347, 2.193, 18.857], [9.199, 9.093, 20.393], [10.576, 7.445, 22.698], [5.142, 9.273, 18.347], [5.328, 7.444, 22.699], [6.469, 7.56, 18.873], [10.577, 3.946, 22.696], [10.128, 9.247, 18.55], [2.561, 2.196, 24.454], [9.116, 3.388, 15.646], [9.108, 3.944, 24.089], [6.445, 2.195, 22.991], [7.85, 3.93, 20.419], [10.254, 5.695, 24.512], [7.914, 7.477, 20.402], [6.753, 9.157, 20.917], [5.327, 3.944, 22.698], [2.603, 0.443, 22.499], [8.768, 3.324, 18.577], [1.192, 5.696, 22.986], [2.561, 9.199, 24.459], [3.855, 3.943, 24.086], [7.812, 2.198, 24.468], [7.855, 3.941, 22.505], [9.233, 5.505, 20.221], [2.633, 3.992, 20.26], [2.504, 7.46, 17.128], [7.855, 0.45, 22.505], [1.418, 2.083, 20.848], [7.854, 7.445, 22.504], [5.002, 9.194, 24.51], [3.855, 0.443, 24.084], [9.966, 5.418, 17.218], [6.442, 5.694, 22.988], [6.515, 2.58, 16.958], [3.856, 7.443, 24.088], [7.812, 9.198, 24.459], [6.345, 0.359, 18.875], [2.605, 3.947, 22.5], [1.586, 9.196, 20.932], [9.106, 7.444, 24.088], [10.256, 2.194, 24.509], [10.576, 0.444, 22.694], [4.362, 5.932, 16.922], [2.197, 1.25, 15.671], [5.003, 2.192, 24.513], [3.662, 9.226, 16.809], [3.874, 7.531, 18.714], [2.819, 0.433, 20.425], [7.812, 5.696, 24.461], [1.393, 0.256, 18.905], [1.118, 7.611, 18.89], [2.604, 7.445, 22.504], [1.192, 9.195, 22.984], [9.108, 0.444, 24.089], [7.82, 7.623, 16.901], [8.395, 9.841, 14.431], [10.65, 5.777, 18.86], [4.182, 3.876, 15.104], [8.473, 7.303, 15.22], [2.344, 0.148, 17.11], [9.194, 0.524, 18.908], [9.076, 7.363, 18.57], [3.042, 4.576, 16.487], [1.168, 9.132, 16.856], [9.092, 2.234, 20.826], [10.187, 0.923, 14.564], [1.451, 3.838, 15.455], [2.181, 6.315, 15.592], [3.889, 2.287, 20.324], [4.042, 9.38, 20.221], [10.392, 5.743, 14.829], [2.033, 5.574, 18.004], [6.277, 4.051, 18.997], [0.332, 2.244, 15.6], [8.906, 9.234, 16.977], [7.711, 5.521, 12.182], [3.631, 3.525, 18.006], [6.306, 8.697, 16.661], [7.85, 3.822, 17.026]]}, "run_times": ["melt and quench of 2 cells with the learned potential PET-MAD, 64 runs (169 atoms): 2,132 to 3,980 s each on 4 vCPUs (AMD EPYC, Intel Xeon).", "r²SCAN relaxation, 128 runs (169 atoms): 130 to 752 s each on 16 vCPUs (AMD EPYC, Intel Xeon).", "HSE06 single point, 4 runs (169 atoms): 419 to 652 s each on 16 vCPUs (AMD EPYC)."]}